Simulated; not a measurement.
{"formula": "K2SnP2", "space_group": "Ibam", "property": "Mössbauer parameters", "of": {"nucleus": "119Sn"}, "method": {"name": "r²SCAN+rVV10", "program": "dft", "known_error": "In our tests its isomer shifts missed 27 measured ones by 0.12 mm/s on average, and its splittings were typically a quarter off, and too large for tin(II)."}, "notes": ["The parameters are for atoms at rest. Velocities are for the γ ray of 23.87 keV. The splitting has the sign of eQVzz, for the excited level's tabulated quadrupole moment Q of −132 mb (Stone, IAEA, INDC(NDS)-0833, 2021).", "The isomer shift is against CaSnO₃ or SnO₂, from the density at the nucleus by a straight line that is fitted to the measured shifts of 27 sites. How well it ranks similar crystals hasn't been tested.", "Spin–orbit coupling is left out, which can move the gradients at and beside Sn. In our tests it moved some heavy elements' by next to nothing, and Bi's in Bi₂Se₃ by over half.", "The remaining notes are on the crystal's structure and ground state.", "The gap in r²SCAN+rVV10 is typically 20 to 30% too narrow, by our tests."], "values": {"sites": {"Sn": {"isomer_shift_mm_per_s": 1.56, "quadrupole_splitting_mm_per_s": 0.14, "Vzz_1e21_V_per_m2": -1.59, "asymmetry": 0.46, "Vzz_axis": "along c"}}}, "structure": {"cell": {"a": 7.075, "b": 13.072, "c": 6.672}, "sites": [["K", "8j", 0.1538, 0.3537, 0], ["Sn", "4a", 0, 0, 0.25], ["P", "8j", 0.1885, 0.1044, 0]], "relaxed_in": "r²SCAN+rVV10", "starting_structure": "a calculated one, made by putting other elements into a structure from the Materials Project or the Crystallography Open Database and relaxing it with the learned potential PET-OMat"}, "ground_state": {"method": "r²SCAN+rVV10", "program": "dft", "energy_above_hull_meV_per_atom": 37, "magnetic_order": "none"}, "notes_on_the_results": {"notes": ["By Löwdin's projections, Sn's valence shell holds 1.24 s and 2.33 p electrons, of which the p orbital along the axis of Vzz holds 0.72 electrons, and the two across it 0.80 each on average. These counts move charge from anions to cations, so they compare only between sites with like neighbours, and to about 0.03 electron. In our tests an imbalance of under 0.2 electron followed the gradient poorly. In a few test crystals an s electron was worth about +3.6 mm/s of shift, and a p electron −0.4."]}, "run_times": {"this_property": ["r²SCAN+rVV10 single point with electric field gradients (10 atoms, 128 k-points): 32 s on 4 vCPUs (Intel Xeon).", "r²SCAN+rVV10 single point (10 atoms, 128 k-points): 42 s on 4 vCPUs (Intel Xeon).", "Together these used 4.9 vCPU-minutes."]}}